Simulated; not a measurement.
{"formula": "LaMgGa4", "space_group": "P6/mmm", "property": "optical response and colour of a metal", "method": {"name": "r²SCAN", "program": "dft", "known_error": "In our tests on 21 metals, its reflectance near 633 nm missed the measured one by 4 percentage points in the median, but by 19 to 28 in copper, TiN and AuAl₂, and in an earlier test by 38 in VN."}, "notes": ["The spectrum is that of independent particles, without local fields or spin–orbit coupling. The free electrons' damping isn't calculated, but taken as 0.1 eV. The transitions between bands are smeared by 0.1 eV, and their lifetimes, which would smooth peaks and dips, are left out.", "A reflectance is a flat surface's at normal incidence, and the colour is that of its mirror reflection in daylight. They and ε are means over polarisations. The film is free-standing and has that mean ε, and the sunlight is AM1.5G. The sphere is far smaller than the wavelength, and a value for a range is a mean over photon energy. The dip is the lowest clear local minimum from 390 to 750 nm, and its place is only rough.", "r²SCAN misplaces the f levels of La, so the transitions from or to them are unreliable.", "The lowest plasmon is taken as the first energy at which ε₁ rises through zero with an ε₂ under 2, or under 5 if that zero is sharp. The strongest peak of energy loss can lie far higher. Over 8 eV ε₁ often grazes zero, so the plasmon can be many eV wide, and another zero could have counted. Its energy hasn't been tested against measurement."], "values": {"unscreened_plasma_energy_of_free_electrons_eV": 4.77, "least_unscreened_plasma_energy_over_polarisations_eV": 2.8, "polarisation_of_plasmon_and_onset": "across c", "lowest_plasmon_eV": 13.32, "interband_onset_eV": null, "reflectance_percent": {"450 nm": 59, "550 nm": 63, "633 nm": 68, "650 nm": 68}, "permittivity_at_633_nm": {"ε1": -14, "ε2": 23}, "dip_in_reflectance": {"wavelength_nm": 480, "reflectance_percent": 57}, "interband_ε2": {"0.5 eV": 63, "0.75 eV": 68, "1 eV": 92, "1.25 eV": 51, "1.5 eV": 31, "2 eV": 22, "3 eV": 17, "5 eV": 7.2}, "plasmonic_quality_−ε1/ε2_at_633_nm": 0.61, "colour_CIELAB": {"L*": 84, "a*": 3, "b*": 4, "C*": 5}, "sunlight_absorbed_by_an_opaque_piece_percent": 30, "daylight_through_a_10_nm_film_percent": 22, "width_of_hyperbolic_range_eV": 0.0, "absorption_of_a_small_sphere_in_water_um2_per_um3": {"400 to 700 nm": 13, "700 to 1350 nm": 2.9}, "mean_interband_ε2_from_800_to_2500_nm": 63}, "structure": {"cell": {"a": 4.514, "c": 6.942}, "sites": [["La", "1a", 0, 0, 0], ["Mg", "1b", 0, 0, 0.5], ["Ga", "4h", "1/3", "2/3", 0.2962]], "relaxed_in": "r²SCAN", "starting_structure": "a calculated one from the Open Quantum Materials Database"}, "ground_state": {"method": "r²SCAN", "program": "dft", "energy_above_hull_meV_per_atom": 17, "magnetic_order": "none"}, "notes_on_the_results": {"notes": ["The free electrons' plasma energy is 4.77 eV (5.5 across c and 2.8 along c). The plasmon is given for light polarised across c, where the crystal conducts best. With the transitions between bands, the lowest plasmon lies at 13.32 eV, where that polarisation's ε₁ rises through zero and ε₂, with the free electrons' part, is 0.13.", "Up to 8 eV, the mean ε₂ of the transitions between bands has a local peak of 91 at 1.0 eV. For light polarised across c, the ε₂ of the transitions between bands is already over 1 at 0.3 eV, the lowest energy that is looked at, so no onset is given. A clear window, in which it stays under 1 just above the plasmon, is looked for only where the plasmon lies under 5 eV.", "At 633 nm, by axis, ε is −17 + 26i across c and −7.0 + 17i along c. Depending on the polarisation, it reflects 72% across c and 60% along c, a contrast of 12 points.", "The absorption of a small sphere of it in water has no strong, clear peak between 0.5 and 5 eV, but rises to 65 μm² per μm³ by 5 eV. The sphere's plasmon needs ε₁ near −3.5 and a small ε₂.", "From 0.39 eV to 1.06 eV, ε₁ is negative for one polarisation and positive for another, and that is the widest of several such stretches. But to count as hyperbolic it has to be larger in size than ε₂ in both, and no such range is 0.05 eV wide. Within that stretch it comes nearest at 0.48 eV, where ε is −78 + 106i across c and 27 + 38i along c."]}, "run_times": {"this_property": ["r²SCAN single point with independent-particle optics (6 atoms, 700 k-points, 48 empty bands, k·p interpolation between the k-points): 11 min on 4 vCPUs (AMD EPYC)."]}}